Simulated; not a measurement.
{"title": "On amorphous SiO₂ with 4.1 F per nm², BBr₃ hands one Br to one Si atom, and leaves with one of the surface's halogen atoms", "sort": "barrier of a ligand exchange", "process": "A model of a step in thermal atomic layer etching. Materials and reagents are varied systematically, so this pair needn't be a known or workable etch.", "equation": "F* + BBr₃ → Br* + BFBr₂", "notation": "A star marks what is bound to the surface. Each gas is the one written molecule, though some would condense or form dimers, as those of Al and Ga do strongly.", "surface": "amorphous SiO₂ with 4.1 F per nm². The reacting atom is one of the top Si atoms, chosen for its bonds to F. It starts with 3 O and 1 F as neighbours, of which 1 F is terminal. Only paths that hand the ligand to that atom were searched.", "series": [{"series": "On fluorides and fluorinated surfaces, BBr₃ hands one Br to a metal atom, and leaves with one of the surface's halogen atoms", "what_changes": "the surface", "here": "amorphous SiO₂ with 4.1 F per nm²"}, {"series": "On amorphous SiO₂ with 4.1 F per nm², a reagent hands one Br to one Si atom, and leaves with one of the surface's halogen atoms", "what_changes": "the reagent", "here": "BBr₃"}, {"series": "On amorphous SiO₂ with 4.1 F per nm², BL₃ hands one L to one Si atom, and leaves with one of the surface's halogen atoms", "what_changes": "the ligand L", "here": "Br"}], "method": {"slab": "The slab was cut from a glass that the learned potential PET-MAD-S 1.6 quenched from the melt, and that r²SCAN+rVV10 relaxed to zero stress. Its lower part is held, and the cut bonds there are capped with H or OH. That potential chose which silanols to condense, and annealed the top, and r²SCAN+rVV10 then chose among several forms. F took the place of every silanol's OH, and one Si bears two. A search with that potential then led to a lower form of its top, which DFT confirmed and relaxed. For this record DFT relaxed all but the 43 held atoms of the slab's 95 (Si₂₉H₆O₅₄F₆), in a periodic cell of 12.05 by 12.04 Å at 91° (1.45 nm²) that is 27.5 Å high.", "dft": "Plane-wave PAW DFT, with a cutoff of 570 eV (around which the plane waves fade out), the Γ point alone, Gaussian smearing of 0.02 eV and a dipole correction. Each gas is one molecule in a box, at the same cutoff. Structures were converged on r²SCAN+rVV10's own forces, to 0.03 eV/Å unless a doubt says otherwise, by our optimiser, in which a learned potential only chooses the next point. Each energy is then a single point with a search for lower electronic states, magnetic ones included. The values in HSE06-D3(BJ), rev-vdW-DF2, RPBE and ωB97M-V are such single points on r²SCAN+rVV10's structures, and not those methods' own minima or saddles. RPBE has no dispersion term, so can put a state that dispersion binds, as it does a large adsorbed molecule, far too high.", "search": "Paths were searched with the potential PET-MAD (PET-MAD-S 1.6, learned from r²SCAN without spin), with D3(BJ) added. From 3 choices of reacting atoms it relaxed 224 poses with the bonds half made, tried to climb from 33 of them to saddles, and drove the bonds from 20 other starts, and found 22 paths, repeats included. 3 of the lowest paths were then tried in DFT. The record gives one that runs downhill from the gas if there is one, and otherwise the lowest, preferring those without side reactions. Each saddle has a negative curvature in DFT, and was followed down on both sides. A lower path, or another reaction altogether, may exist. Any barrier between the gas and the path's start wasn't searched for in DFT. Where a path's products lie above its saddle, it was ranked mostly by their energy in the potential. The potential also searched for deeper bound states, from about 30 starts in which the ligand had already passed. By the potential, none was deep enough for its rise to the products to exceed the path's largest.", "clusters": "A value “on a cluster” is the slab's in ωB97M-V, plus the named method's less ωB97M-V's on H3BBr3FO3Si, which is cut from each structure around the reacting atoms, with H on its 3 cut bonds. A gas is its own cluster. Those runs are the DFT code's, all-electron and scalar-relativistic, with the functionals in x2c-TZVPPall with added diffuse functions, and with no counterpoise correction. CCSD(T) is on restricted Hartree–Fock orbitals, with a frozen core and frozen natural orbitals, in x2c-TZVPPall, and MP2 adds the step to x2c-QZVPPall with diffuse functions, without extrapolating. Whatever the cluster leaves out, such as most of a molecule's binding by dispersion, stays the hybrid's. As a test of the cut, the change from r²SCAN+rVV10 to ωB97M-V in the barrier differs by 0.02 eV between cluster and slab, or 2% of that value.", "zero_point_terms": "They are harmonic, from the vibrations of 9 atoms at and around the reacting bonds, with all the others held.", "warnings": "The optimiser's points go through the program's interface for dynamics, which can warn of a trajectory's energy whenever the search jumps to an unrelated structure. A real change of electronic state at a given structure shows against its single point, and is then listed as a doubt."}, "known_errors": ["This sort missed our check against the temperatures at which chlorosilanes begin to exchange Cl for F on fluoride powders, which tests only an order. Over 14 cases, the path's highest point over the free reagent in r²SCAN+rVV10 put 16 of 22 like pairs (73%) in the measured order, where the mark was 75% and chance gives 50%. No other reagent or sort of surface was tested. Si(CH₃)₄, which doesn't react, lay above SiCl₄ on 5 of the 5 fluorides that have both values, where the mark was 5 of 6. No single step's measured barrier was found.", "A search with twice the effort and another seed led DFT to a highest saddle or a product over 0.1 eV lower in 8 of 28 repeated cases (by up to 1.19 eV), and to another sort of outcome in 3. On bare oxides alone, it found a lower one in 4 of 7. A finer k-mesh changed 14 cases' energies by 0.003 eV on average (0.4% of their mean size), and by at most 0.01.", "Molecules and crystals passed our check of the changes between like cases, against measured or tabulated enthalpies, which include the vibrations that these energies lack. r²SCAN+rVV10's mean errors, with their shares of the enthalpies' mean size, were 0.17 eV (5%) for 19 sublimations of halides, 0.10 eV (9%) for 13 gaseous dimers and adducts, 0.31 eV (33%) for 9 gas reactions that each exchange two to four F for Cl (half of it from InF₃ alone) and 0.33 eV (35%) for 4 reactions that form gaseous acetylacetonates. In the first two groups its values mostly lie above the enthalpies. On r²SCAN+rVV10's structures the four shares were 4, 8, 50 and 52% in HSE06-D3(BJ); 11, 10, 39 and 46% in rev-vdW-DF2; 43, 42, 41 and 53% in RPBE; 4, 5, 35 and 24% in ωB97M-V.", "Energies are electronic ones, extrapolated to no smearing, with no zero-point, thermal or entropy terms and no spin–orbit coupling. They hold for this slab and coverage, and the slab's size wasn't varied for this case."], "reacting_bonds": {"site_and_mechanism": "B goes to a terminal F of the same Si atom", "bonds_to_form": ["Br98–Si75", "B96–F90"], "bonds_to_break": ["B96–Br98"], "bonds_free_to_break_or_stay": ["F90–Si75"]}, "outcome": "One saddle was found on the path.", "values": [{"quantity": "barrier", "definition": "The energy of the saddle less that of the path's start.", "eV": {"r²SCAN+rVV10": 1.58, "CCSD(T) on a cluster": 1.76, "HSE06-D3(BJ)": 1.64, "rev-vdW-DF2": 1.53, "RPBE": 1.43, "ωB97M-V": 1.59}, "agreement": "The slab's 4 methods with dispersion span 0.11 eV, or 7% of r²SCAN+rVV10's value.", "zero_point_term_to_add_eV": {"r²SCAN+rVV10": -0.02}}, {"quantity": "saddle's energy from the gas", "definition": "The energy of the saddle less that of the reactants apart. It's negative where the saddle lies below the gas's level.", "eV": {"r²SCAN+rVV10": 1.07, "CCSD(T) on a cluster": 1.22, "HSE06-D3(BJ)": 1.0, "rev-vdW-DF2": 1.1, "RPBE": 1.83, "ωB97M-V": 1.03}, "agreement": "The slab's 4 methods with dispersion agree on the sign, and span 0.10 eV, or 9% of r²SCAN+rVV10's value. RPBE, without dispersion, has the same sign as r²SCAN+rVV10.", "zero_point_term_to_add_eV": {"r²SCAN+rVV10": -0.01}}, {"quantity": "reverse barrier", "definition": "The energy of the saddle less that of the path's end.", "eV": {"r²SCAN+rVV10": 1.5, "CCSD(T) on a cluster": 1.61, "HSE06-D3(BJ)": 1.5, "rev-vdW-DF2": 1.37, "RPBE": 1.02, "ωB97M-V": 1.55}, "agreement": "The slab's 4 methods with dispersion span 0.18 eV, or 12% of r²SCAN+rVV10's value.", "zero_point_term_to_add_eV": {"r²SCAN+rVV10": -0.03}}, {"quantity": "largest rise", "definition": "Each method's own largest rise from one state to a later one, between the reactants and the products, among the states that it calculated. In r²SCAN+rVV10 it's from the path's start to the saddle.", "eV": {"r²SCAN+rVV10": 1.58, "CCSD(T) on a cluster": 1.76, "HSE06-D3(BJ)": 1.64, "rev-vdW-DF2": 1.53, "RPBE": 1.83, "ωB97M-V": 1.59}, "agreement": "The slab's 4 methods with dispersion span 0.11 eV, or 7% of r²SCAN+rVV10's value.", "zero_point_term_to_add_eV": {"r²SCAN+rVV10": -0.02}}, {"quantity": "adsorption energy", "definition": "The energy of the path's start less that of the reactants apart. It's negative where the gas binds, before it reacts. Only places near the reacting sites were searched.", "eV": {"r²SCAN+rVV10": -0.51, "CCSD(T) on a cluster": -0.54, "HSE06-D3(BJ)": -0.65, "rev-vdW-DF2": -0.42, "RPBE": 0.4, "ωB97M-V": -0.56}, "agreement": "The slab's 4 methods with dispersion agree on the sign, and span 0.23 eV, or 45% of r²SCAN+rVV10's value. RPBE, without dispersion, has the opposite sign to r²SCAN+rVV10.", "zero_point_term_to_add_eV": {"r²SCAN+rVV10": 0.01}}, {"quantity": "reaction energy", "definition": "The energy of the products apart less that of the reactants apart. It's negative where the step releases energy. The surface after was relaxed from this path's end, and may not be in its lowest form.", "eV": {"r²SCAN+rVV10": -0.03, "CCSD(T) on a cluster": 0.03, "HSE06-D3(BJ)": -0.09, "rev-vdW-DF2": -0.04, "RPBE": -0.02, "ωB97M-V": -0.09}, "agreement": "The slab's 4 methods with dispersion agree on the sign, and span 0.06 eV. CCSD(T) on a cluster has the opposite sign to r²SCAN+rVV10.", "zero_point_term_to_add_eV": {"r²SCAN+rVV10": 0.0}}, {"quantity": "reaction energy before anything leaves", "definition": "The energy of the path's end less that of the reactants apart.", "eV": {"r²SCAN+rVV10": -0.43, "CCSD(T) on a cluster": -0.39, "HSE06-D3(BJ)": -0.51, "rev-vdW-DF2": -0.27, "RPBE": 0.81, "ωB97M-V": -0.52}, "agreement": "The slab's 4 methods with dispersion agree on the sign, and span 0.25 eV, or 58% of r²SCAN+rVV10's value. RPBE, without dispersion, has the opposite sign to r²SCAN+rVV10.", "zero_point_term_to_add_eV": {"r²SCAN+rVV10": 0.02}}, {"quantity": "desorption energy of what leaves", "definition": "The energy of the products apart less that of the path's end. It includes the surface's relaxation afterwards, and no barrier to it was searched for.", "eV": {"r²SCAN+rVV10": 0.4, "CCSD(T) on a cluster": 0.42, "HSE06-D3(BJ)": 0.42, "rev-vdW-DF2": 0.23, "RPBE": -0.83, "ωB97M-V": 0.44}, "agreement": "The slab's 4 methods with dispersion agree on the sign, and span 0.21 eV, or 52% of r²SCAN+rVV10's value. RPBE, without dispersion, has the opposite sign to r²SCAN+rVV10.", "zero_point_term_to_add_eV": {"r²SCAN+rVV10": -0.02}}], "rate_constants": {"about": "log₁₀ of rates in s⁻¹ over one saddle at one site, by harmonic transition-state theory. Each takes its method's energies, and r²SCAN+rVV10's quantum vibrations of the atoms that the zero-point terms cover, with those under 50 cm⁻¹ raised to that. The spread is that of the methods with dispersion. It isn't the whole error, since tunnelling, other paths, anharmonic motion and the other atoms' entropy are left out. None is given where a barrier is too low for the theory, or from a molecule that the method binds by under 3kT. They haven't been checked against measurements, and aren't rates of growth or etching.", "tables": [{"of": "From the gas over the saddle. It's for a free site and an ideal gas at 1 Torr, and holds while adsorbed molecules mostly desorb again. None is given where they would mostly fill the site.", "rates": [{"celsius": 150, "log10_per_second": {"r²SCAN+rVV10": -13.0, "CCSD(T) on a cluster": -14.8, "HSE06-D3(BJ)": -12.2, "rev-vdW-DF2": -13.4, "RPBE": -22.1, "ωB97M-V": -12.6}, "spread_in_decades": 2.6}, {"celsius": 250, "log10_per_second": {"r²SCAN+rVV10": -10.5, "CCSD(T) on a cluster": -11.9, "HSE06-D3(BJ)": -9.8, "rev-vdW-DF2": -10.8, "RPBE": -17.8, "ωB97M-V": -10.1}, "spread_in_decades": 2.1}, {"celsius": 350, "log10_per_second": {"r²SCAN+rVV10": -8.7, "CCSD(T) on a cluster": -9.9, "HSE06-D3(BJ)": -8.1, "rev-vdW-DF2": -9.0, "RPBE": -14.9, "ωB97M-V": -8.4}, "spread_in_decades": 1.8}]}, {"of": "From the path's start over the saddle. The molecule can desorb instead, so this doesn't rank gases by how readily they react.", "rates": [{"celsius": 150, "log10_per_second": {"r²SCAN+rVV10": -6.8, "CCSD(T) on a cluster": -8.9, "HSE06-D3(BJ)": -7.5, "rev-vdW-DF2": -6.1, "RPBE": null, "ωB97M-V": -6.9}, "spread_in_decades": 2.8}, {"celsius": 250, "log10_per_second": {"r²SCAN+rVV10": -3.3, "CCSD(T) on a cluster": -4.9, "HSE06-D3(BJ)": -3.8, "rev-vdW-DF2": -2.7, "RPBE": null, "ωB97M-V": -3.3}, "spread_in_decades": 2.2}, {"celsius": 350, "log10_per_second": {"r²SCAN+rVV10": -0.8, "CCSD(T) on a cluster": -2.2, "HSE06-D3(BJ)": -1.3, "rev-vdW-DF2": -0.4, "RPBE": null, "ωB97M-V": -0.9}, "spread_in_decades": 1.8}]}, {"of": "Backwards from the path's end over the saddle. The molecule can desorb instead, so this doesn't rank gases by how readily they react.", "rates": [{"celsius": 150, "log10_per_second": {"r²SCAN+rVV10": -5.9, "CCSD(T) on a cluster": -7.1, "HSE06-D3(BJ)": -5.9, "rev-vdW-DF2": -4.3, "RPBE": null, "ωB97M-V": -6.5}, "spread_in_decades": 2.8}, {"celsius": 250, "log10_per_second": {"r²SCAN+rVV10": -2.5, "CCSD(T) on a cluster": -3.5, "HSE06-D3(BJ)": -2.6, "rev-vdW-DF2": -1.3, "RPBE": null, "ωB97M-V": -3.0}, "spread_in_decades": 2.2}, {"celsius": 350, "log10_per_second": {"r²SCAN+rVV10": -0.3, "CCSD(T) on a cluster": -1.1, "HSE06-D3(BJ)": -0.3, "rev-vdW-DF2": 0.8, "RPBE": null, "ωB97M-V": -0.6}, "spread_in_decades": 1.9}]}]}, "states": {"about": "All of these are r²SCAN+rVV10's, unless a key names another method. An atom's number is its place in the cell, and a bonded neighbour is any atom within about 1.3 times the sum of the covalent radii, which at a saddle can be a mere contact. Energies count from the surface before the step, with any arriving gas far away. An imaginary wavenumber is from DFT's curvature along a direction that the optimiser's model gave, so its size is a lower limit. Stiff vibrations are the harmonic ones above 1300 cm⁻¹, of the atoms around the reacting bonds alone. A slab's gap and edges are those of the whole thin slab at its k-points, surface states and underside included, so they aren't the material's own. Where a molecule has no bound empty level, its LUMO is a state of its box. The dipole is the whole cell's, and is positive where its positive end is on top.", "in_order": [{"state": "the surface before the step", "is": "a minimum", "lengths_Å": {"F90–Si75": 1.56}, "bonded_neighbours_Å": {"Si75": "F90 1.56, O89 1.61, O80 1.61, O73 1.61", "F90": "Si75 1.56"}, "bader_charges_e": {"Si75": 3.37, "F90": -0.85}, "gap_eV": {"r²SCAN+rVV10": 6.57, "HSE06-D3(BJ)": 7.71}, "band_edges_from_the_vacuum_eV": {"r²SCAN+rVV10": {"highest_filled": -9.01, "lowest_empty": -2.44}, "HSE06-D3(BJ)": {"highest_filled": -9.99, "lowest_empty": -2.28}}, "dipole_e_Å": -1.03}, {"state": "the arriving gas", "is": "a molecule of BBr₃", "lengths_Å": {"B96–Br98": 1.9}, "bonded_neighbours_Å": {"B96": "Br99 1.90, Br97 1.90, Br98 1.90", "Br98": "B96 1.90"}, "bader_charges_e": {"B96": 1.73, "Br98": -0.58}, "homo_lumo_gap_eV": {"r²SCAN+rVV10": 4.63, "HSE06-D3(BJ)": 5.41}}, {"state": "the path's start", "is": "a minimum", "energy_eV": -0.51, "lengths_Å": {"Br98–Si75": 4.41, "B96–F90": 3.16, "B96–Br98": 1.9, "F90–Si75": 1.57}, "bonded_neighbours_Å": {"Si75": "F90 1.57, O89 1.61, O73 1.61, O80 1.61", "F90": "Si75 1.57", "B96": "Br97 1.89, Br98 1.90, Br99 1.91", "Br98": "B96 1.90"}, "bader_charges_e": {"Si75": 3.37, "F90": -0.86, "B96": 1.73, "Br98": -0.56, "sum over the atoms from the gas": 0.04}, "gap_eV": {"r²SCAN+rVV10": 4.57, "HSE06-D3(BJ)": 5.39}, "dipole_e_Å": -0.94}, {"state": "the saddle", "is": "a saddle", "energy_eV": 1.07, "lengths_Å": {"Br98–Si75": 2.63, "B96–F90": 1.57, "B96–Br98": 2.07, "F90–Si75": 1.81}, "angles_deg": {"B96–Br98–Si75": 75, "F90–Si75–Br98": 70, "Br98–B96–F90": 92, "Si75–F90–B96": 118}, "imaginary_wavenumber_per_cm": 102, "bonded_neighbours_Å": {"Si75": "O89 1.60, O73 1.62, O80 1.63, F90 1.81, Br98 2.63", "F90": "B96 1.57, Si75 1.81", "B96": "F90 1.57, Br97 1.93, Br99 1.95, Br98 2.07", "Br98": "B96 2.07, Si75 2.63"}, "bader_charges_e": {"Si75": 3.29, "F90": -0.89, "B96": 1.77, "Br98": -0.52}, "gap_eV": {"r²SCAN+rVV10": 4.74, "HSE06-D3(BJ)": 5.51}, "dipole_e_Å": -0.94}, {"state": "the path's end", "is": "a minimum", "energy_eV": -0.43, "lengths_Å": {"Br98–Si75": 2.18, "B96–F90": 1.32, "B96–Br98": 3.47, "F90–Si75": 3.31}, "bonded_neighbours_Å": {"Si75": "O89 1.61, O73 1.61, O80 1.62, Br98 2.18", "F90": "B96 1.32", "B96": "F90 1.32, Br97 1.89, Br99 1.90", "Br98": "Si75 2.18"}, "bader_charges_e": {"Si75": 3.26, "F90": -0.86, "B96": 2.02, "Br98": -0.72}, "gap_eV": {"r²SCAN+rVV10": 5.46, "HSE06-D3(BJ)": 6.25}, "dipole_e_Å": -0.87}, {"state": "the surface after the step", "is": "a minimum", "lengths_Å": {"Br98–Si75": 2.17}, "bonded_neighbours_Å": {"Si75": "O89 1.61, O80 1.62, O73 1.62, Br98 2.17", "Br98": "Si75 2.17"}, "bader_charges_e": {"Si75": 3.25, "Br98": -0.72}, "gap_eV": {"r²SCAN+rVV10": 5.94, "HSE06-D3(BJ)": 6.71}, "band_edges_from_the_vacuum_eV": {"r²SCAN+rVV10": {"highest_filled": -8.28, "lowest_empty": -2.34}, "HSE06-D3(BJ)": {"highest_filled": -8.88, "lowest_empty": -2.17}}, "dipole_e_Å": -0.95}, {"state": "the leaving gas", "is": "a molecule of BBr₂F", "lengths_Å": {"B96–F90": 1.31}, "stiff_vibrations_per_cm": [1314], "bonded_neighbours_Å": {"F90": "B96 1.31", "B96": "F90 1.31, Br97 1.90, Br99 1.90"}, "bader_charges_e": {"F90": -0.84, "B96": 2.03}, "homo_lumo_gap_eV": {"r²SCAN+rVV10": 5.66, "HSE06-D3(BJ)": 6.46}}]}, "structures": {"about": "Positions in Å of the reacting groups and the atoms that hold them, with the vacuum along +z. The minima and saddles are r²SCAN+rVV10's. The slab is periodic in its plane, so two bonded atoms may be printed a cell apart.", "the path's start": "O73 2.73 8.64 15.11; Si75 1.72 7.46 15.52; O80 0.30 8.07 15.98; O89 1.46 6.43 14.30; F90 2.33 6.65 16.71; B96 3.22 3.70 15.98; Br97 3.95 3.56 17.72; Br98 1.46 3.05 15.64; Br99 4.26 4.47 14.58", "the saddle": "O73 2.75 8.63 15.15; Si75 1.80 7.35 15.51; O80 0.43 8.09 15.97; O89 1.47 6.41 14.27; F90 3.29 6.46 16.03; B96 3.12 5.13 16.84; Br97 4.41 5.16 18.28; Br98 1.20 5.64 17.40; Br99 3.20 3.64 15.58", "the path's end": "O73 2.64 8.65 15.03; Si75 1.69 7.45 15.53; O80 0.26 8.06 15.98; O89 1.44 6.39 14.34; F90 4.36 6.13 14.09; B96 4.84 5.22 14.92; Br97 6.44 5.59 15.86; Br98 2.59 6.46 17.25; Br99 3.87 3.59 15.06"}, "notes_on_the_results": {"doubts": ["This is one patch of 1.5 nm² of one glass, whose sites differ from each other and from other patches'. It has strained small rings, and hollows about 5 Å deep. Its highest filled level lies at its back."]}, "run_times": ["search for a molecule's low forms with the learned potential OrbMol-v2, 2 runs (4 atoms): 11 to 13 s each on 8 vCPUs (AMD EPYC).", "search for the step's paths with the learned potential PET-MAD and D3(BJ) (99 atoms): 3,205 s on 16 vCPUs (AMD EPYC).", "r²SCAN+rVV10 relaxation, with the learned potential PET-MAD choosing the steps, 8 runs (95 to 99 atoms): 51 to 270 s each on 16 vCPUs (AMD EPYC, Intel Xeon).", "r²SCAN+rVV10 single point, with a search for lower electronic states, 11 runs (95 to 99 atoms): 52 to 291 s each on 16 vCPUs (AMD EPYC, AMD EPYC 9755, Intel Xeon).", "r²SCAN+rVV10 relaxation of a molecule in the DFT code, with the learned potential PET-MAD choosing the steps, 3 runs (4 atoms): 14 to 94 s each on 8 vCPUs (AMD EPYC, Intel Xeon).", "r²SCAN+rVV10 single point of a molecule in the DFT code, with a search for lower electronic states, 5 runs (4 atoms): 17 to 60 s each on 8 vCPUs (AMD EPYC, Intel Xeon).", "r²SCAN+rVV10 search for saddles and their ends in the DFT code, with the learned potential PET-MAD choosing the steps (99 atoms): 738 s on 16 vCPUs (Intel Xeon).", "rev-vdW-DF2 single point of a molecule in the DFT code, with a search for lower electronic states, 4 runs (4 atoms): 21 to 47 s each on 8 vCPUs (AMD EPYC, Intel Xeon).", "RPBE single point of a molecule in the DFT code, with a search for lower electronic states, 4 runs (4 atoms): 10 to 20 s each on 8 vCPUs (AMD EPYC, Intel Xeon).", "HSE06-D3(BJ) single point of a molecule in the DFT code, with a search for lower electronic states, 3 runs (4 atoms): 27 to 46 s each on 8 vCPUs (AMD EPYC, Intel Xeon).", "ωB97M-V single point of a molecule in the DFT code, with a search for lower electronic states, 3 runs (4 atoms): 61 to 163 s each on 8 vCPUs (AMD EPYC, Intel Xeon).", "rev-vdW-DF2 single point, with a search for lower electronic states, 3 runs (95 atoms): 32 to 63 s each on 16 vCPUs (AMD EPYC, Intel Xeon).", "RPBE single point, with a search for lower electronic states, 3 runs (95 atoms): 28 to 70 s each on 16 vCPUs (AMD EPYC, Intel Xeon).", "HSE06-D3(BJ) single point, with a search for lower electronic states, 2 runs (95 atoms): 13 s each on one H200.", "ωB97M-V single point, with a search for lower electronic states, 2 runs (95 atoms): 22 to 24 s each on one H200.", "rev-vdW-DF2 single points on 4 structures in the DFT code, with a search for lower electronic states (99 atoms): 239 s on 16 vCPUs (Intel Xeon).", "RPBE single points on 4 structures in the DFT code, with a search for lower electronic states (99 atoms): 128 s on 16 vCPUs (AMD EPYC).", "HSE06-D3(BJ) single points on 4 structures in the DFT code, with a search for lower electronic states (99 atoms): 52 s on one H100.", "ωB97M-V single points on 4 structures in the DFT code, with a search for lower electronic states (99 atoms): 101 s on one H100.", "r²SCAN+rVV10 force constants by finite differences in the DFT code, 5 runs (95 to 99 atoms): 213 to 776 s each on 16 vCPUs (AMD EPYC, Intel Xeon, Intel Xeon 6975P-C).", "r²SCAN+rVV10 force constants by finite differences in the DFT code, 2 runs (4 atoms): 142 to 283 s each on 8 vCPUs (AMD EPYC, Intel Xeon).", "search for bound states with the learned potential PET-MAD and D3(BJ) (99 atoms): 207 s on 16 vCPUs (AMD EPYC).", "search for low forms with the learned potential PET-MAD and D3(BJ) (95 atoms): 1,011 s on 16 vCPUs (AMD EPYC).", "HSE06-D3(BJ) single point, with a search for lower electronic states (95 atoms): 794 s on 16 vCPUs (AMD EPYC).", "ωB97M-V single point, with a search for lower electronic states (95 atoms): 1,610 s on 16 vCPUs (Intel Xeon).", "r²SCAN+rVV10 relaxation of a molecule in the DFT code, with the learned potential OrbMol-v2 choosing the steps, 2 runs (4 atoms): 14 to 15 s each on 16 vCPUs (AMD EPYC).", "HSE06-D3(BJ) single point of a molecule in the DFT code, with a search for lower electronic states (4 atoms): 11 s on one H200.", "ωB97M-V single point of a molecule in the DFT code, with a search for lower electronic states (4 atoms): 12 s on one H200.", "single points of a molecule or a capped cluster in HSE06-D3(BJ), ωB97M-V, r²SCAN+rVV10, in a triple-zeta basis, in the DFT code, 7 runs (4 to 12 atoms): 5 to 67 s each on 8 vCPUs (AMD EPYC 9755, Intel Xeon).", "CCSD(T) of a molecule or a capped cluster in a triple-zeta basis, with MP2 in a quadruple-zeta one, in the DFT code, 2 runs (4 to 8 atoms): 15 to 20 s each on 8 vCPUs (AMD EPYC, Intel Xeon).", "CCSD(T) of a molecule or a capped cluster in a triple-zeta basis, with MP2 in a quadruple-zeta one, in the DFT code, 2 runs (4 to 8 atoms): 18 to 32 s each on 16 vCPUs (AMD EPYC 9755).", "CCSD(T) of a molecule or a capped cluster in a triple-zeta basis, with MP2 in a quadruple-zeta one, in the DFT code, 3 runs (12 atoms): 39 to 91 s each on 32 vCPUs (AMD EPYC 9755, Intel Xeon)."]}